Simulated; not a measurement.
{"formula": "Sc4Mg3In", "space_group": "R-3m", "property": "plasma frequency and Fermi velocity", "method": {"name": "r²SCAN", "program": "The DFT code and BoltzTraP2 26.3.1", "known_error": "In our tests on 28 metals, its plasma frequencies missed the measured ones by 13% in the median and were mostly too high, most of all in the magnets Fe and FeSn, at 1.7 and 2.6 times the measured."}, "notes": ["BoltzTraP2 interpolated the bands from 826 irreducible k-points. The sums over the Fermi surface are at 300 K, without spin–orbit coupling. The plasma frequency is Drude's, unscreened. All electrons are taken to have one mean free path λ, which isn't calculated. Correlations that make electrons heavier are left out."], "values": {"plasma_frequency_eV": 2.9, "rms_fermi_velocity_1e5_m_per_s": 2.72, "resistivity_times_mean_free_path_1e-16_ohm_m2": 17.6, "lowest_plasma_frequency_eV": 2.88, "highest_plasma_frequency_eV": 2.9, "resistivity_times_mean_free_path_along_best_axis_1e-16_ohm_m2": 17.3, "resistivity_times_mean_free_path_along_worst_axis_1e-16_ohm_m2": 18.1}, "structure": {"cell": {"a": 5.05, "c": 24.795}, "sites": [["Sc", "6c", 0, 0, 0.1252], ["Sc", "6c", 0, 0, 0.3755], ["Mg", "3a", 0, 0, 0], ["Mg", "6c", 0, 0, 0.2525], ["In", "3b", 0, 0, 0.5]], "relaxed_in": "r²SCAN", "starting_structure": "a calculated one from the Alexandria database"}, "ground_state": {"method": "r²SCAN", "program": "dft", "energy_above_hull_meV_per_atom": 9, "magnetic_order": "none"}, "notes_on_the_results": {"notes": ["The plasma frequency is 2.90 eV in the ab plane and 2.88 along c, with a root mean square of 2.90. On their own k-mesh, these sums have 0.99 states per eV and atom at the Fermi level.", "The resistivity times λ is 17.3 × 10⁻¹⁶ Ω m² in the ab plane and 18.1 along c, with a harmonic mean of 17.6."]}, "run_times": {"this_property": ["r²SCAN single point with band energies (8 atoms, 256 k-points, bands at 58 k-points): 14 s on 4 vCPUs (AMD EPYC).", "r²SCAN single point with band energies, 6 runs (8 atoms, 256 k-points): from 7 s (bands at 132 k-points) to 19 s (bands at 826 k-points) on 16 vCPUs (AMD EPYC), summing to 70 s.", "BoltzTraP2, band interpolation and Boltzmann transport, 4 runs (8 atoms, 7 bands): from 4 s (58 irreducible k-points) to 7 s (826 irreducible k-points) on 4 vCPUs (AMD EPYC), summing to 20 s.", "Together these used 21 vCPU-minutes."]}}